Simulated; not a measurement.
{"formula": "LiBaHg2F8", "space_group": "P-1", "property": "band gap", "method": {"name": "HSE06, without phonons or spin–orbit coupling", "program": "dft", "known_error": "In our tests HSE06 and r²SCAN disagreed on which magnets are half-metals, as on Co₂MnSi and Co₂FeSi, and we have no test of one spin's gap against measurement."}, "notes": ["HSE06 exaggerates a metal's splitting of the spins, and can make a half-metal of one that really has no such gap, or no moments.", "The calculation keeps the crystal's symmetry, so it could miss a gap that needs orbitals or charges to order, or atoms to pair.", "The remaining notes are on the crystal's structure and ground state.", "Without a U, r²SCAN can turn an insulating oxide or halide with moments into a metal.", "r²SCAN can give a metal moments that are too large, or that the real one lacks, and can choose the wrong order."], "caution": "The crystal's structure or ground state is in some doubt; see the notes after the results.", "values": {"band_gap_eV": 0.0, "gap_of_one_spin_eV": 4.74, "sizes_of_the_largest_moments_within_atomic_spheres_μB": {"Hg": 0.16, "F": 0.14}}, "structure": {"cell": {"a": 4.261, "b": 5.56, "c": 7.898, "alpha": 89.94, "beta": 87.16, "gamma": 87.66}, "sites": [["Li", "1a", 0, 0, 0], ["Ba", "1b", 0, 0, 0.5], ["Hg", "2i", 0.4453, 0.5219, 0.7723], ["F", "2i", 0.0902, 0.8293, 0.805], ["F", "2i", 0.074, 0.6391, 0.2782], ["F", "2i", 0.3973, 0.2628, 0.9642], ["F", "2i", 0.4789, 0.2669, 0.4533]], "relaxed_in": "r²SCAN", "starting_structure": "a calculated one from the Alexandria database"}, "ground_state": {"method": "r²SCAN", "program": "dft", "energy_above_hull_meV_per_atom": 83, "band_gap_eV": 0.0, "band_gap_with_spin_orbit_eV": 0.0, "magnetic_order": "ferromagnetic", "kind_of_order_is_decided_in_this_method": false}, "notes_on_the_results": {"notes": ["It is a half-metal in HSE06: the majority spin has a gap of 4.74 eV, with the Fermi level about 0.9 eV above the gap's lower edge.", "In r²SCAN it is a half-metal too.", "The remaining notes are on the crystal's structure and ground state.", "The magnetic order is undecided, since the lowest states are too close to rank with confidence.", "The ground state's Fermi level lies about 0.2 eV below a gap of about 2.8 eV, with 1 hole between them for every 12 atoms."]}, "run_times": {"this_property": ["HSE06 single point with band energies (12 atoms, 84 k-points, bands at 12 k-points, spin-polarised): 2.1 min on 16 vCPUs (Intel Xeon)."]}}